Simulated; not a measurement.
{"formula": "KH3Se2O6", "space_group": "Pbcn", "property": "the gap and the moments in a hybrid functional", "method": {"name": "a hybrid functional, starting from the crystal as relaxed in r²SCAN+rVV10", "program": "dft", "settings": {"hybrid": "PBE0"}, "run_in": "PBE0", "as_run": ["The DFT code calculated the crystal as relaxed in r²SCAN+rVV10, with no atom moved, in PBE0, which has 25% exact exchange at every range, with the rest of exchange and correlation from PBE."], "in_general": "Bands and any moments are made self-consistent in the hybrid from the ground state's magnetic order, with atoms held and without spin–orbit coupling. The less a crystal screens, the more exact exchange it needs. In our tests against 125 nonmagnetic solids' measured gaps, HSE06 was mostly nearer where PBE0 gave under 5 eV, which averaged 0.5 too wide. PBE0 was nearer above. Beyond 6.5 eV both fell short. The DFT code gives the levels and the moments, and our own scripts find the band edges among them.", "caveats": ["In the real crystal, the H of each of the shortest hydrogen bonds lies in one of two places at random. Here it lies midway between them."]}, "notes": ["The DFT code calculated the crystal as relaxed in r²SCAN+rVV10, with no atom moved, in PBE0, which has 25% exact exchange at every range, with the rest of exchange and correlation from PBE."], "structure": {"cell": {"a": 15.927, "b": 6.075, "c": 6.246}, "sites": [["K", "4c", 0, 0.1815, 0.25], ["H", "4c", 0, 0.62, 0.25], ["H", "8d", 0.1751, 0.0649, 0.5356], ["Se", "8d", 0.1505, 0.3208, 0.7971], ["O", "8d", 0.0638, 0.3894, 0.6443], ["O", "8d", 0.1124, 0.1091, 0.9359], ["O", "8d", 0.2103, 0.1889, 0.5973]], "relaxed_in": "r²SCAN+rVV10", "starting_structure": "a calculated one from the Materials Project"}, "values": {"band_gap_by_PBE0_in_eV": 6.84}, "notes_on_the_results": {"notes": ["Band gap (PBE0): 6.84 eV, direct, at Γ. r²SCAN+rVV10's own gap is 5.02 eV, and direct."]}, "run_times": {"this_calculation": ["PBE0 single point with band energies (48 atoms, 12 k-points, bands at 6 k-points): 71 s on 16 vCPUs (AMD EPYC)."]}}